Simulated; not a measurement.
{"formula": "Na2CrUS4", "space_group": "P2/m", "property": "band gap", "method": {"name": "HSE06, without phonons or spin–orbit coupling", "program": "dft", "known_error": "We have no test on such magnets, and in our tests on four magnetic dioxides of actinides HSE06 missed the measured gap by 0.3 eV on average."}, "notes": ["HSE06 can open a false gap in a magnetic chalcogenide, pnictide or intermetallic compound of V, Cr, Fe, Co or Ni that is really a metal, or make a real gap far too wide: in one of our tests three times the measured one.", "HSE06 with spin–orbit coupling isn't set up here for magnets.", "Spin–orbit coupling, which is left out, splits a partly filled f shell, and may change this gap markedly.", "The remaining notes are on the crystal's structure and ground state.", "A partly filled 5f shell has several states in r²SCAN, and a calculation can end in one that is up to 0.1 eV per atom above the lowest, with another gap and another ranking of the magnetic orders.", "The ground state's moments on uranium are the spins alone, without the orbital moments that spin–orbit coupling brings. The real moments on uranium, and their order, may be quite different, or they may vanish.", "r²SCAN puts the filled 5f levels of uranium too high and the empty ones too low, so the real gap may be much wider than r²SCAN's.", "r²SCAN can choose the wrong magnetic order, or give one to a crystal that really has none.", "r²SCAN puts the magnetic metals Cr, Fe and Co too low in energy beside many of their compounds, so this crystal's energy above the hull may be too high."], "caution": "The crystal's structure or ground state is in some doubt; see the notes after the results.", "structure": {"cell": {"a": 6.656, "b": 3.826, "c": 7.085, "beta": 109.65}, "sites": [["Na", "1a", 0, 0, 0], ["Na", "1e", 0.5, 0.5, 0], ["Cr", "1f", 0, 0.5, 0.5], ["U", "1g", 0.5, 0, 0.5], ["S", "2m", 0.2173, 0, 0.703], ["S", "2n", 0.2591, 0.5, 0.258]], "relaxed_in": "r²SCAN", "starting_structure": "a calculated one from the Alexandria database"}, "values": {"band_gap_eV": 1.47, "gap_type": "direct", "valence_top_at": "Γ", "conduction_bottom_at": "Γ", "least_direct_gap_eV": 1.47, "band_gap_with_spin_orbit_eV": null}, "ground_state": {"method": "r²SCAN", "program": "dft", "energy_above_hull_meV_per_atom": 50, "band_gap_eV": 0.13, "band_gap_with_spin_orbit_eV": null, "magnetic_order": "ferromagnetic", "kind_of_order_is_decided_in_this_method": false}, "notes_on_the_results": {"notes": ["Both edges belong to the majority spin.", "The remaining notes are on the crystal's structure and ground state.", "The magnetic order is undecided, since the lowest states are too close to rank with confidence.", "The electrons can settle in several states here, whose bands differ. The runs for r²SCAN's bands were checked against the state that gives the energy, by their energy and their gap on its k-mesh.", "A further r²SCAN start on the same structure and k-points, with the DFT code's light search for a lower state, ended at the same energy. That search tries few states, and is no full test of this one's stability, so there may be a lower one, with other bands.", "The r²SCAN runs with spin–orbit coupling give no gap here, since they weren't set up from these bands."]}, "run_times": {"this_property": ["HSE06 single point with band energies, 2 runs (8 atoms, 48 k-points, bands at 11 k-points, spin-polarised): 6.2 to 6.6 min each on 16 vCPUs (Intel Xeon).", "PBEsol+U single point, 2 runs (8 atoms, 16 k-points, spin-polarised): 5 to 76 s each on 4 vCPUs (Intel Xeon).", "PBEsol+U search for the lowest filling of the orbitals (8 atoms, 16 k-points, spin-polarised, light settings): 88 s on 4 vCPUs (Intel Xeon).", "Together these used 3.6 vCPU-hours."]}}